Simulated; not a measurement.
{"formula": "YBiSe3", "space_group": "R3m", "property": "infrared spectrum", "method": {"name": "r²SCAN+rVV10, from the harmonic vibrations at Γ and the Born charges, with the response to a field in r²SCAN", "program": "dft", "known_error": "In our tests of r²SCAN on 200 measured infrared and Raman lines of 41 crystals, half of the frequencies were within 1.6% and nine in ten within 7%, soft ones worst, but no intensity was compared with a measurement."}, "notes": ["By symmetry, the optical modes are 4A1 + 4E, seen in both Raman and infrared spectra.", "Only a few kinds of bond are examined in naming a mode's motion, so it may also stretch others.", "The lines are at their harmonic, transverse frequencies. Stability away from Γ wasn't calculated. Intensities are areas, averaged over directions and for a mole of the formula as it's written. A relative one has the largest as 100. Brackets give the direction of the field that is absorbed. Only the main shares of the kinetic energy are given.", "r²SCAN can greatly overstate the polar distortion of a salt of Pb or Bi, and the frequencies and the static permittivity may then be well off.", "The remaining notes are on the crystal's structure and ground state.", "Without spin–orbit coupling, the gap in r²SCAN+rVV10 of a compound of Pb, Bi or Po can be far wider than the real one, as it is in PbTe and Bi₂Te₃.", "With spin–orbit coupling a gap in r²SCAN+rVV10 is usually too narrow, so it needn't be nearer the real one than the gap without."], "caution": "Some of these results are doubtful; see the notes after them.", "values": {"infrared_active_lines": 8, "strongest_line_cm-1": 105, "its_intensity_km_per_mol": 719, "total_intensity_km_per_mol": 1692, "highest_polar_longitudinal_frequency_cm-1": 228, "lines": [{"frequency_cm-1": 44, "symmetry": "E (⊥ c)", "relative_intensity": 15, "raman_active": true, "kinetic_energy": "Bi 43%, Se 34%, Y 23%"}, {"frequency_cm-1": 82, "symmetry": "A1 (∥ c)", "relative_intensity": 3, "raman_active": true, "kinetic_energy": "Se 52%, Bi 30%, Y 18%"}, {"frequency_cm-1": 105, "symmetry": "E (⊥ c)", "relative_intensity": 100, "raman_active": true, "kinetic_energy": "Se 80%", "motion": "stretches Bi–Se and Y–Se"}, {"frequency_cm-1": 140, "symmetry": "E (⊥ c)", "relative_intensity": 19, "raman_active": true, "kinetic_energy": "Se 90%", "motion": "stretches Bi–Se"}, {"frequency_cm-1": 161, "symmetry": "A1 (∥ c)", "relative_intensity": 4, "raman_active": true, "kinetic_energy": "Se 99%", "motion": "stretches Bi–Se and Y–Se"}, {"frequency_cm-1": 177, "symmetry": "E (⊥ c)", "relative_intensity": 73, "raman_active": true, "kinetic_energy": "Se 51%, Y 48%", "motion": "stretches Y–Se"}, {"frequency_cm-1": 186, "symmetry": "A1 (∥ c)", "relative_intensity": 4, "raman_active": true, "kinetic_energy": "Se 69%, Bi 29%", "motion": "stretches Bi–Se"}, {"frequency_cm-1": 211, "symmetry": "A1 (∥ c)", "relative_intensity": 17, "raman_active": true, "kinetic_energy": "Y 62%, Se 36%", "motion": "stretches Y–Se"}]}, "structure": {"cell": {"a": 4.126, "c": 29.045}, "sites": [["Y", "3a", 0, 0, 0], ["Bi", "3a", 0, 0, 0.201], ["Se", "3a", 0, 0, 0.3815], ["Se", "3a", 0, 0, 0.6048], ["Se", "3a", 0, 0, 0.8151]], "relaxed_in": "r²SCAN+rVV10", "starting_structure": "a calculated one, made by putting other elements into a structure from the Materials Project or the Crystallography Open Database and relaxing it with the learned potential PET-OMat"}, "ground_state": {"method": "r²SCAN+rVV10", "program": "dft", "energy_above_hull_meV_per_atom": 36, "magnetic_order": "none"}, "notes_on_the_results": {"notes": ["The Born charges, as means over directions and each element's atoms, are 3.66 for Y, 4.33 for Bi and −2.66 for Se. A line's dipole needn't follow from the mean Born charges, since their principal values run from 2.48 to 4.25 for Y, from 1.85 to 5.57 for Bi and from −3.67 to 0.12 for Se.", "Spin–orbit coupling more than halves the gap in r²SCAN+rVV10, so these values, which leave it out, may be far off."]}, "run_times": {"this_property": ["r²SCAN+rVV10 finite-difference Γ-point phonons with their ground state (5 atoms, 200 k-points): 1.7 min on 4 vCPUs (Intel Xeon Platinum 8259CL).", "r²SCAN DFPT permittivity and Born charges with their ground state (5 atoms, 200 k-points, further k-points of its own for the field's response): 26 s on 4 vCPUs (AMD EPYC).", "Together these used 8.4 vCPU-minutes."]}}